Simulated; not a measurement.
{"formula": "CuCrO4", "space_group": "Imma", "property": "band gap", "method": {"name": "HSE06, without phonons or spin–orbit coupling", "program": "dft", "known_error": "In our tests on nine magnetic oxides of copper, HSE06's gap was always wider than the measured one, by 1.4 eV on average."}, "notes": ["Whether the gap is direct is judged in the zone of the magnetic cell, which is twice as large as the crystal's primitive cell and folds its bands.", "Excitations within a partly filled d shell can absorb light far below this gap.", "The remaining notes are on the crystal's structure and ground state.", "r²SCAN+rVV10 can choose the wrong magnetic order, or give one to a crystal that really has none."], "caution": "The crystal's structure or ground state is in some doubt; see the notes after the results.", "values": {"band_gap_eV": 2.98, "gap_type": "indirect", "least_direct_gap_eV": 3.16, "sizes_of_the_largest_moments_within_atomic_spheres_μB": {"Cu": 0.76}}, "structure": {"cell": {"a": 5.484, "b": 5.809, "c": 8.68}, "sites": [["Cu", "4a", 0, 0, 0], ["Cr", "4e", 0, 0.25, 0.3823], ["O", "8h", 0, 0.0283, 0.2757], ["O", "8i", 0.236, 0.25, 0.0084]], "relaxed_in": "r²SCAN+rVV10", "starting_structure": "a calculated one from the Alexandria database"}, "ground_state": {"method": "r²SCAN+rVV10", "program": "dft", "energy_above_hull_meV_per_atom": 46, "band_gap_eV": 0.95, "magnetic_order": "antiferromagnetic"}, "notes_on_the_results": {"notes": ["The remaining notes are on the crystal's structure and ground state.", "The crystal's strongest bonds, judged by their lengths, formed layers before its relaxation, and now form a three-dimensional network.", "The crystal lies 46 meV per atom above another structure of this formula, in space group P2_1/m."]}, "run_times": {"this_property": ["HSE06 single point with band energies (24 atoms, 24 k-points, bands at 3 k-points, spin-polarised): 77 s on 16 vCPUs (AMD EPYC)."]}}